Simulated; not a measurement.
{"formula": "RbPbBi", "space_group": "Imm2", "property": "orbital make-up of the electronic states", "method": {"name": "r²SCAN+rVV10, with Löwdin's projections of the states", "program": "our DFT code", "known_error": "In our tests on 61 crystals, our DFT code and VASP agreed within 0.05 eV on a centre and 1 point on a share nine times in ten, but another choice of orbitals often changes a share by 10 to 60% of itself, and typically moves a centre by 0.1 eV, or by 0.3 for an early metal's d and 0.7 for a metal's p."}, "notes": ["Our DFT code projects the states on free atoms' orbitals, made orthogonal by Löwdin's method, and our own script averages over energy, so counts and shares are approximate.", "A shell's centre is the mean energy of the middle 80% of its filled states, over all its element's atoms, and its marks are the means around their 10% and 90% points. Its count includes its share of the bonds, so a formally empty shell has one too.", "Energies are from the Fermi level, and states are counted down to −17 eV. A shell may have gaps between its marks, so its centre is a mean and needn't be a level. Weight in a distant band can pull a mark far out, and the centre too.", "Densities of states are of both spins, and are converged to about 5%, except beside narrow peaks and in dips. Those at the Fermi level are averaged over about 0.1 eV, so beside a steep edge they take in its tail.", "The empty d shell of Rb isn't projected on, though those of Ca, Sr and Ba are. So the other atoms' figures take in part of that weight, and can read up to about a fifth higher than they would beside one of those three.", "The rest of the states lies in shells that aren't named, such as most elements' outer s, or in no orbital, as between the atoms. Most metals' empty p shells aren't projected on, so their neighbours' counts and shares take in part of that weight.", "These states are calculated without spin–orbit coupling, which would split Bi 6p, Pb 6p and Rb 4p."], "values": {"filled_shells": {"Rb 4p": {"electrons_per_atom": 6.0, "centre_eV": -12.42, "lower_mark_eV": -12.6, "upper_mark_eV": -12.2}, "Pb 6s": {"electrons_per_atom": 1.8, "centre_eV": -8.2, "lower_mark_eV": -10.3, "upper_mark_eV": -4.3}, "Pb 6p": {"electrons_per_atom": 2.5, "centre_eV": -2.19, "lower_mark_eV": null, "upper_mark_eV": -0.7}, "Bi 6s": {"electrons_per_atom": 1.8, "centre_eV": -10.53, "lower_mark_eV": -12.1, "upper_mark_eV": -7.1}, "Bi 6p": {"electrons_per_atom": 3.5, "centre_eV": -2.04, "lower_mark_eV": -5.4, "upper_mark_eV": -0.8}}, "states_at_the_fermi_level_per_eV_per_atom": 0.19, "mean_states_per_eV_per_atom_in_ranges_from_the_fermi_level": {"−1.5 to 0 eV": 0.5, "−0.3 to 0 eV": 0.23, "0 to 0.3 eV": 0.23, "0 to 1.5 eV": 0.41}, "shares_at_the_fermi_level_percent": {"Bi 6p": 43, "Pb 6p": 43, "Pb 6s": 4, "Bi 6s": 3, "the rest": 6}, "states_at_the_fermi_level_per_eV_per_atom_of_its_element": {"Pb 6s": 0.025, "Pb 6p": 0.24, "Bi 6s": 0.016, "Bi 6p": 0.24}}, "structure": {"cell": {"a": 6.848, "b": 6.668, "c": 9.793}, "sites": [["Rb", "2a", 0, 0, 0], ["Rb", "2b", 0, 0.5, 0.2478], ["Pb", "4d", 0, 0.2405, 0.6121], ["Bi", "4c", 0.238, 0, 0.3871]], "relaxed_in": "r²SCAN+rVV10", "starting_structure": "a calculated one, made by putting other elements into a structure from the Materials Project or the Crystallography Open Database and relaxing it with the learned potential PET-OMat"}, "ground_state": {"method": "r²SCAN+rVV10", "program": "our DFT code", "energy_above_hull_meV_per_atom": 0, "magnetic_order": "none"}, "notes_on_the_results": {"notes": ["Part of Pb 6p lies far down, among the s bands, which pull its lower mark down to −7.8 eV, so that isn't given as a value.", "Within 1.5 eV of the Fermi level the density of states, per eV and atom and averaged over about 0.1 eV, is highest (0.77) at the lower end of that range. Within 1.5 eV of the Fermi level it is lowest (0.12) at −0.40 eV."]}, "run_times": {"this_property": ["Our DFT code, r²SCAN+rVV10 single point with density of states (6 atoms, 8×8×8 k-mesh, 14×14×14 k-mesh for the density of states): 1.7 min on 16 vCPUs (Intel Xeon)."]}}